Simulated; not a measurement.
{"formula": "NaSrInAs2", "space_group": "C2/m", "property": "refractive index and optical absorption", "method": {"name": "r²SCAN+rVV10 by independent particles, moved to HSE06's gap, without excitons, local fields, phonons or spin–orbit coupling", "program": "dft", "known_error": "In our tests on 54 crystals with direct gaps over 1.2 eV, it missed the refractive index measured below the gap by 3% on average, while Abbe numbers were about a quarter too high, and absorption near the edge was often only half the measured."}, "caution": "Some of these results are doubtful; see the notes after them.", "structure": {"cell": {"a": 15.747, "b": 4.408, "c": 10.775, "beta": 129.76}, "sites": [["Na", "4i", 0.1452, 0, 0.3987], ["Sr", "4i", 0.2814, 0, 0.8587], ["In", "4i", 0.4564, 0, 0.3103], ["As", "4i", 0.0868, 0, 0.8713], ["As", "4i", 0.3351, 0, 0.4072]], "relaxed_in": "r²SCAN+rVV10", "starting_structure": "a calculated one from the Alexandria database"}, "values": {"refractive_index_at_long_wavelengths": 2.97, "electronic_permittivity": 8.83, "refractive_index_at_589_nm": 3.28, "refractive_index_at_589_nm_by_polarisation": {"perpendicular to the bc plane": 3.25, "along b": 3.26, "along c": 3.32}, "birefringence_at_long_wavelengths": 0.238, "birefringence_at_589_nm": 0.065, "abbe_number": null, "onset_of_direct_absorption_at_1_per_μm_eV": 1.04, "onset_above_band_gap_eV": 0.2, "onset_of_direct_absorption_at_10_per_μm_eV": 2.23, "direct_absorption_at_589_nm_per_μm": 8.4, "efficiency_of_an_ideal_solar_cell_0.5_μm_thick_by_direct_absorption_percent": 24.2}, "ground_state": {"method": "r²SCAN+rVV10", "program": "dft", "energy_above_hull_meV_per_atom": 65, "magnetic_order": "none"}, "notes_on_the_results": {"notes": ["Every transition is moved up by 0.29 eV, which makes the least direct gap 0.84 eV, as in HSE06. That is also its band gap.", "The transition across r²SCAN+rVV10's least direct gap, at Γ, is allowed: its Kane energy 2|p|²/m is 1.80 eV, as a mean over polarisations.", "Some polarisation reaches 1 per μm at 0.87 eV, and at 1.37 eV all of them do, a spread of 0.50 eV. The first polarisation lies along b and the last at 6° from a, 90° apart.", "Up to 8 eV, the mean ε₂, smoothed by 0.1 eV, has a peak of 13 at 3.6 eV.", "Light of 589 nm lies above the direct gap, so the index there is the real part of a complex one, which we haven't tested and which can change fast with the wavelength. The mean index rises by 0.3602 from 656 to 486 nm, for an Abbe number of 6.3, which doesn't count, since the crystal absorbs at or near those wavelengths.", "Sunlight (AM1.5G) offers 52.4 mA/cm² above the band gap of 0.84 eV, of which a film 500 nm thick on a mirror, with no reflection at its front, absorbs 47.4. With only the radiative loss of a perfect absorber with that gap, a film's efficiency would be 24.2%.", "The onsets share the error of HSE06's gap. In our tests on 27 semiconductors to which it gave under 1 eV, HSE06 missed the measured gap by 0.2 eV on average.", "The remaining notes are on the crystal's structure and ground state.", "At its size, the gap in r²SCAN+rVV10 is typically 20 to 40% too narrow, by our tests, and can be under half the real one."]}, "run_times": {"this_property": ["HSE06 single point with band energies (10 atoms, 72 k-points, bands at 4 k-points): 66 s on 16 vCPUs (Intel Xeon).", "r²SCAN+rVV10 single point with independent-particle optics (10 atoms, 135 k-points, 124 bands, k·p interpolation between the k-points): 21 s on 16 vCPUs (Intel Xeon).", "r²SCAN+rVV10 single point with independent-particle optics (10 atoms, 135 k-points, 1 k-point for the optics, 27 empty bands): 22 s on 16 vCPUs (Intel Xeon).", "Together these used 29 vCPU-minutes."]}}